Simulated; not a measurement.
{"formula": "Tm2MgSe4", "space_group": "Fd-3m", "property": "Bader charges", "method": {"name": "r²SCAN+rVV10, with Bader's analysis of the density", "program": "our DFT code", "known_error": "In our tests on ten compounds of lanthanides with 4f in the core, our DFT code's charge on the lanthanide was 0.03 to 0.08 e higher than VASP's, and no other element's differed by more."}, "notes": ["A Bader charge is not an oxidation state: in a salt it's usually smaller, and in an alloy it also counts how the atoms share the space.", "Our own script averages the atoms' charges, and gives any maximum of the density on a bond between two like atoms of a non-metal or metalloid to those atoms.", "The remaining notes are on the crystal's structure and ground state.", "Tm is calculated as trivalent, with its 4f electrons held in the core, so their moment and levels are left out. Its PAW file is pslibrary's, regenerated with an added f projector that was set by agreement with VASP.", "Tm's empty 4f level may really lie below the conduction band, and narrow the gap.", "The gap in r²SCAN+rVV10 is typically 20 to 30% too narrow, by our tests."], "caution": "The crystal's structure or ground state is in some doubt; see the notes after the results.", "structure": {"origin_choice": 2, "cell": {"a": 11.449}, "sites": [["Tm", "16c", 0, 0, 0], ["Mg", "8b", 0.375, 0.375, 0.375], ["Se", "32e", 0.2449, 0.2449, 0.2449]], "relaxed_in": "r²SCAN+rVV10", "starting_structure": "a calculated one from the Materials Project"}, "values": {"mean_charges_e": {"Tm": 1.92, "Mg": 1.66, "Se": -1.38}, "mean_basin_volumes_Å3": {"Tm": 15.0, "Mg": 7.1, "Se": 37.6}}, "ground_state": {"method": "r²SCAN+rVV10", "program": "our DFT code", "energy_above_hull_meV_per_atom": 1, "magnetic_order_without_4f_moments": "none"}, "notes_on_the_results": {"notes": ["The remaining notes are on the crystal's structure and ground state.", "Learned potentials relaxed some other structures of this formula and put them higher, and DFT didn't calculate them, so one may still be lower."]}, "run_times": {"this_property": ["Our DFT code, r²SCAN+rVV10 single point with Bader charges (14 atoms, 5×5×5 k-mesh): 25 s on 4 vCPUs (AMD EPYC)."]}}